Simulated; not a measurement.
{"formula": "Ta3Au", "space_group": "P4/mmm", "property": "relaxed structure and formation energy", "method": {"name": "r²SCAN", "program": "our DFT code", "known_error": "On alloys and other crystals with few anions or none in our tests, it missed measured formation enthalpies by 0.05 eV per atom and volumes by 1.5% on average. Its competing phases and elements may have used any of our builds. Put on one zero, their energies agreed within 0.13 meV per atom in nine of ten, but about one magnetic run in fifty ended in another state."}, "notes": ["A learned potential took the relaxation's first steps, and DFT finished it. No distortion of lower symmetry was looked for, except any that an order of spins or orbitals brings, so the crystal may be unstable against one.", "The values with spin–orbit coupling rest on a further run, with no atom moved. All the others leave it out. In our tests on six compounds, our DFT code and VASP differed by 0.01 eV per atom on average in the coupling's effect on the formation energy.", "The hull is built from a list of measured and predicted phases of these elements, in the same method. Most of those were relaxed by a learned potential and then loosely by DFT, which in a few left the potential's cell as it was.", "In our tests the cohesive energies of 22 transition metals missed by 0.4 eV per atom on average, and a compound carries its elements' errors in proportion.", "The states at the Fermi level are averaged over about 0.1 eV.", "A label such as Ta1 counts that element's sites, in the structure's order.", "The formation energy is relative to bcc Ta and fcc Au."], "values": {"formation_energy_eV_per_atom": -0.044, "energy_above_hull_meV_per_atom": 71, "cohesive_energy_eV_per_atom": 6.87, "band_gap_eV": 0.0, "states_at_fermi_level_per_eV_per_atom": 0.83, "unenhanced_sommerfeld_coefficient_mJ_per_K2_per_mol_of_atoms": 1.96, "density_g_per_cm3": 17.31, "volume_Å3_per_atom": 17.74, "magnetic_order": "none", "formation_energy_with_spin_orbit_eV_per_atom": -0.066, "band_gap_with_spin_orbit_eV": 0.0, "states_at_fermi_level_with_spin_orbit_per_eV_per_atom": 0.83, "dimensions_of_bonding": 3, "is_polar": false, "nearest_neighbours_Å": {"Ta–Ta": 2.82, "Ta–Au": 2.88}, "neighbours": {"Ta1": "12 Ta (8 at 2.82 and 4 at 3.37 Å) and 2 Au at 3.12 Å", "Ta2": "10 Ta at 2.82 to 3.37 Å and 4 Au at 2.88 Å", "Au": "10 Ta (8 at 2.88 and 2 at 3.12 Å) and 4 Au at 3.37 Å"}, "lowest_mixture_of_other_formulas": [{"formula": "Ta8Au", "space_group": "I4/mmm", "share_of_atoms": 0.519, "formation_energy_eV_per_atom": -0.062, "structure_is_from": "Alexandria"}, {"formula": "Ta3Au2", "space_group": "I4/mmm", "share_of_atoms": 0.481, "formation_energy_eV_per_atom": -0.172, "structure_is_by_analogy": true}], "energy_above_that_mixture_meV_per_atom": 71}, "measured": ["Measured on Ta3Au (A15, Pm-3n): band gap 0 eV (a metal, no gap).", "Measured on Ta3Au (Pm-3n): volume 17.78 Å³/atom (diffraction)."], "structure": {"cell": {"a": 3.373, "c": 6.239}, "sites": [["Ta", "1a", 0, 0, 0], ["Ta", "2h", 0.5, 0.5, 0.2422], ["Au", "1b", 0, 0, 0.5]], "relaxed_in": "r²SCAN", "before_relaxation": {"source": "a calculated one from the Alexandria database", "space_group": "P4/mmm", "cell": {"a": 3.39, "c": 6.295}, "sites": [["Ta", "1a", 0, 0, 0], ["Ta", "2h", 0.5, 0.5, 0.2392], ["Au", "1b", 0, 0, 0.5]]}}, "notes_on_the_results": {"notes": ["Another structure of this formula, one built by analogy with a form of Nb₃Au, in space group Cmmm, lies 22 meV per atom below the crystal. That structure has a formation energy of −0.065 eV per atom and 17.7 Å³ per atom, and is listed with 4 atoms in its primitive cell. On its own mesh of k-points, that structure's gap is zero in r²SCAN.", "Another structure of this formula, a measured one (COD 1510309) in space group Pm-3n, lies 17 meV per atom below the crystal.", "No lower state came from starting with parallel or opposed spins."]}, "run_times": {"relaxation_and_ground_state": ["The learned potential PET-MAD, first guess at the structure, which DFT may not use (4 atoms): 10 s on 4 vCPUs (AMD EPYC).", "Our DFT code, r²SCAN single point, 12 runs: from 6 s (4 atoms, 432 k-points, light settings) to 28 s (8 atoms, 256 k-points, spin-polarised, light settings) on 4 vCPUs (Intel Xeon), summing to 2.6 min.", "Our DFT code, r²SCAN relaxation (4 atoms, 512 k-points, 6 steps): 14 s on 4 vCPUs (Intel Xeon).", "Our DFT code, r²SCAN relaxation (4 atoms, 3,072 k-points, 6 steps): 10 s on 16 vCPUs (Intel Xeon).", "Our DFT code, r²SCAN single point with band energies (4 atoms, 640 k-points, bands at 269 k-points): 12 s on 4 vCPUs (Intel Xeon).", "Our DFT code, r²SCAN single point with density of states (4 atoms, 2,000 k-points): 23 s on 4 vCPUs (Intel Xeon).", "Our DFT code, r²SCAN+SOC single point with density of states (4 atoms, 2,000 k-points): 7 s on 16 vCPUs (AMD EPYC).", "Together these used 19 vCPU-minutes."]}}